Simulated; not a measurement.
{"series": "Ions by the loss of CO from MCp(CO)(NMe3), in the gas", "what_changes": "the central atom, M", "about": "These values are gathered from the members' own records, and the series may have further members that aren't given here. A pair of members is compared in the methods that have both. The methods disagree on it if two put it in opposite orders, each by more than any stated margin, and it's otherwise too close to tell if one is within that margin. Signs are counted likewise. A percentage is null where the mean size is within the margin. Agreement between methods doesn't show that they're right.", "quantities": [{"quantity": "the threshold at 0 K of dissociative ionisation, in eV", "methods_and_checks": ["A threshold is the least energy that an electron has to bring for the parts at rest, with no barrier or resonance calculated, and a negative one means that the step gives out energy. Single points in PySCF, in a triple-zeta basis with diffuse functions (quadruple zeta for CCSD(T)), on ωB97X-D3(BJ) structures, with a shared spin–orbit shift and, unless the value is vertical, zero-point energy. A member may never have been made. Each ion has the lowest form that any start reached. Other isomers weren't searched for, and may lie lower. The check that follows covers only the members that are marked as within it. On 16 measured thresholds of dissociative ionisation (of halomethanes, three hydrides and three carbonyls), ωB97M-V is off by a mean of 0.25 eV (2.1%), which passes the limit of 3% that was set beforehand, as do its trends."], "members": [{"member": "e⁻ + CoCp(CO)(NMe3) → CoCp(NMe3)⁺ + CO + 2 e⁻", "note": "The methods disagree on the spin of CoCp(CO)(NMe3): the singlet is lower in r²SCAN-D4 and B2GP-PLYP-D3(BJ), by up to 1.24 eV. The relaxed CoCp(CO)(NMe3) is taken as the triplet in every method. In the reference determinant of B2GP-PLYP-D3(BJ), CoCp(CO)(NMe3) is a mixture of spins (⟨S²⟩ is 2.52, against 2.00 for a pure triplet), which makes B2GP-PLYP-D3(BJ) less sure.", "ωB97M-V": 6.59, "PBE0-D3(BJ)": 6.78, "r²SCAN-D4": 7.29, "B2GP-PLYP-D3(BJ)": 6.46}, {"member": "e⁻ + RhCp(CO)(NMe3) → RhCp(NMe3)⁺ + CO + 2 e⁻", "ωB97M-V": 7.51, "PBE0-D3(BJ)": 7.75, "r²SCAN-D4": 7.99, "B2GP-PLYP-D3(BJ)": 7.96}, {"member": "e⁻ + IrCp(CO)(NMe3) → IrCp(NMe3)⁺ (rearranged) + CO + 2 e⁻", "note": "IrCp(NMe3)⁺ has 1 new Ir–H contact at a bonding distance (1.85 Å). So this value isn't comparable with an intact ion's.", "ωB97M-V": 7.99, "PBE0-D3(BJ)": 8.23, "r²SCAN-D4": 8.42, "B2GP-PLYP-D3(BJ)": 8.41}], "agreement": {"margin": 0.05, "all methods": {"on_each_member's_sign": {"agree": 3, "disagree": 0}, "on_each_pair's_order": {"agree": 3, "disagree": 0}}, "PBE0-D3(BJ) against ωB97M-V": {"on_each_member's_sign": {"agree": 3, "disagree": 0}, "on_each_pair's_order": {"agree": 3, "disagree": 0}, "mean_difference": 0.223, "mean_absolute_difference_as_percent_of_the_mean_size": 3.0, "mean_absolute_difference_in_changes_between_members_as_percent_of_their_mean_size": 3.6}, "r²SCAN-D4 against ωB97M-V": {"on_each_member's_sign": {"agree": 3, "disagree": 0}, "on_each_pair's_order": {"agree": 3, "disagree": 0}, "mean_difference": 0.537, "mean_absolute_difference_as_percent_of_the_mean_size": 7.3, "mean_absolute_difference_in_changes_between_members_as_percent_of_their_mean_size": 19.3}, "B2GP-PLYP-D3(BJ) against ωB97M-V": {"on_each_member's_sign": {"agree": 3, "disagree": 0}, "on_each_pair's_order": {"agree": 3, "disagree": 0}, "mean_difference": 0.247, "mean_absolute_difference_as_percent_of_the_mean_size": 4.5, "mean_absolute_difference_in_changes_between_members_as_percent_of_their_mean_size": 41.4}}}, {"quantity": "the threshold at 0 K of dissociative attachment, with the electron on what remains, in eV", "methods_and_checks": ["A threshold is the least energy that an electron has to bring for the parts at rest, with no barrier or resonance calculated, and a negative one means that the step gives out energy. Single points in PySCF, in a triple-zeta basis with diffuse functions (quadruple zeta for CCSD(T)), on ωB97X-D3(BJ) structures, with a shared spin–orbit shift and, unless the value is vertical, zero-point energy. A member may never have been made. Each ion has the lowest form that any start reached. Other isomers weren't searched for, and may lie lower. Thresholds of attachment aren't checked against measurements."], "members": [{"member": "e⁻ + CoCp(CO)(NMe3) → CoCp(NMe3)⁻ (as loosely held pieces) + CO", "note": "CoCp(NMe3)⁻ has 1 stretched or broken Co–N bond (4.87 Å). Without the long bond, its pieces are C5H5Co (Hirshfeld charge -0.92) and C3H9N (Hirshfeld charge -0.08). So this value isn't comparable with an intact ion's. The methods disagree on the spin of CoCp(CO)(NMe3): the singlet is lower in r²SCAN-D4 and B2GP-PLYP-D3(BJ), by up to 1.24 eV. The relaxed CoCp(CO)(NMe3) is taken as the triplet in every method. In the reference determinant of B2GP-PLYP-D3(BJ), CoCp(CO)(NMe3) is a mixture of spins (⟨S²⟩ is 2.52, against 2.00 for a pure triplet), which makes B2GP-PLYP-D3(BJ) less sure.", "ωB97M-V": 1.63, "PBE0-D3(BJ)": 1.77, "r²SCAN-D4": 2.1, "B2GP-PLYP-D3(BJ)": 1.19}, {"member": "e⁻ + RhCp(CO)(NMe3) → RhCp(NMe3)⁻ + CO", "note": "The methods disagree on the spin of RhCp(NMe3)⁻: the quartet is lower in B2GP-PLYP-D3(BJ), by up to 0.07 eV. The relaxed RhCp(NMe3)⁻ is taken as the doublet in every method. The double hybrid lies 0.68 eV outside the other functionals' range for this value. Either side may be wrong, as where one determinant describes a species badly. Its own record has more doubts.", "ωB97M-V": 2.08, "PBE0-D3(BJ)": 2.34, "r²SCAN-D4": 2.46, "B2GP-PLYP-D3(BJ)": 3.13}, {"member": "e⁻ + IrCp(CO)(NMe3) → IrCp(NMe3)⁻ (rearranged) + CO", "note": "IrCp(NMe3)⁻ has 1 stretched or broken Ir–C bond (3.09 Å). So this value isn't comparable with an intact ion's.", "ωB97M-V": 2.61, "PBE0-D3(BJ)": 2.86, "r²SCAN-D4": 2.84, "B2GP-PLYP-D3(BJ)": 2.84}], "agreement": {"margin": 0.05, "all methods": {"on_each_member's_sign": {"agree": 3, "disagree": 0}, "on_each_pair's_order": {"agree": 2, "disagree": 1}}, "PBE0-D3(BJ) against ωB97M-V": {"on_each_member's_sign": {"agree": 3, "disagree": 0}, "on_each_pair's_order": {"agree": 3, "disagree": 0}, "mean_difference": 0.217, "mean_absolute_difference_as_percent_of_the_mean_size": 10.3, "mean_absolute_difference_in_changes_between_members_as_percent_of_their_mean_size": 12.2}, "r²SCAN-D4 against ωB97M-V": {"on_each_member's_sign": {"agree": 3, "disagree": 0}, "on_each_pair's_order": {"agree": 3, "disagree": 0}, "mean_difference": 0.36, "mean_absolute_difference_as_percent_of_the_mean_size": 17.1, "mean_absolute_difference_in_changes_between_members_as_percent_of_their_mean_size": 24.5}, "B2GP-PLYP-D3(BJ) against ωB97M-V": {"on_each_member's_sign": {"agree": 3, "disagree": 0}, "on_each_pair's_order": {"agree": 2, "disagree": 1}, "mean_difference": 0.28, "mean_absolute_difference_as_percent_of_the_mean_size": 27.2, "mean_absolute_difference_in_changes_between_members_as_percent_of_their_mean_size": 152.0}}}]}